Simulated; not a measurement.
{"formula": "Cs2AgF4", "space_group": "Cmce", "property": "relaxed structure and ground state", "method": {"name": "r²SCAN+D3", "program": "dft", "in_general": "The crystal is relaxed with density functional theory in a plane-wave PAW code, using r²SCAN+D3, with spin. That is r²SCAN, a meta-GGA functional, with the D3(BJ) correction for dispersion forces. DFT starts from a learned potential's guess (PET-MAD or PET-OMat) where that lies near the starting structure, and from the starting structure too where the guess goes far. A few collinear magnetic orders are tried wherever a moment survives, and the relaxation keeps the starting symmetry unless such an order lowers it. All this is at 0 K, for perfectly ordered crystals, without zero-point energy, spin–orbit coupling or a Hubbard U. D3 adds an attraction between pairs of atoms, whose strength goes by their elements and their numbers of neighbours. It is used with Becke–Johnson damping and without its three-body term. D4 has one, but its pair terms differ too, since they depend on charges and have other fitted numbers. In the binding between layers, chains or molecules, that difference outweighed the triples in about half of 38 crystals that we compared. For some elements the pairs' strength can change abruptly with the number of neighbours, which put steps of up to 75 meV per atom in the energies of their measured crystals as we scaled the cells. Such steps turned up with Cr, Mn, Fe, Co, Ni, Ge, Mo, Tc, Ru, Pd, In, Sn, W, Re, Tl and Pb, though seldom with some of them.", "caveats": ["An early structure has it in I4/mmm. This is the accepted orthorhombic one, with long and short Ag–F bonds in each layer."]}, "structure": {"cell": {"a": 14.26, "b": 6.406, "c": 6.405}, "sites": [["Cs", "8d", 0.3564, 0, 0], ["Ag", "4a", 0, 0, 0], ["F", "8d", 0.1497, 0, 0], ["F", "8f", 0, 0.232, 0.2319]], "relaxed_in": "r²SCAN+D3", "starting_structure": "a calculated one from the Materials Project", "before_relaxation": {"space_group": "Cmce", "cell": {"a": 14.291, "b": 6.435, "c": 6.434}, "sites": [["Cs", "8d", 0.3566, 0, 0], ["Ag", "4a", 0, 0, 0], ["F", "8d", 0.1494, 0, 0], ["F", "8f", 0, 0.2325, 0.2307]]}}, "values": {"volume_Å3_per_atom": 20.9, "density_g_per_cm3": 5.1, "formation_energy_eV_per_atom": -2.341, "band_gap_eV": 0.7, "least_direct_gap_eV": 1.23, "magnetic_order": "ferromagnetic", "net_spin_moment_μB_per_formula_unit": 1.0, "largest_atomic_spin_moment_μB": 0.56}, "notes_on_the_results": {"notes": ["Relaxed Cs₂AgF₄: space group Cmce, 14 atoms in the primitive cell, 20.90 Å³ per atom, 5.10 g/cm³", "Neighbours: Cs has 9 F (1 at 2.95, 4 at 3.06 and 4 at 3.20 Å). Ag has 6 F (2 at 2.10, 2 at 2.14 and 2 at 2.43 Å) [AgF₆ octahedron, uneven bonds]. F1 has 1 Ag at 2.14 Å and 5 Cs (1 at 2.95 and 4 at 3.20 Å). F2 has 2 Ag at 2.10 and 2.43 Å (180° apart) and 4 Cs at 3.06 Å. The shortest Cs–Ag distance is 3.80 Å.", "DFT ends in this structure both from the starting structure and from a learned potential's guess.", "Formation energy: −2.341 eV per atom, from bcc Cs (space group Im-3m), fcc Ag (space group Fm-3m) and F₂ molecules.", "Magnetism: undecided, since the lowest states are too close to rank with confidence. One has opposed spins and no net moment, and the results here are for another, which is ferromagnetic, with a net moment of 1.00 μB per formula unit (μ₀M = 0.080 T). The pairs that F bridges at over 140° are Ag–F–Ag at 4.53 Å (180°). The moments within atomic spheres, whose radii are about 0.4 of each atom's shortest bond and so grow with it, are Ag 0.56, F1 0.11, F2 0.11 μB.", "This is the lowest state found from ten collinear starts. On the structure relaxed from parallel spins, rougher runs with fewer k-points give the states these energies in meV per Ag, by the share of Ag–Ag pairs that are opposed: parallel, 0; none at 4.53 Å and all at 7.82 Å, +0.1; 1/4 at 4.53 Å and 1/4 at 7.82 Å, +4.0; half at 4.53 Å and none at 7.82 Å, +8.0; all at 4.53 Å and all at 7.82 Å, +28. With the full k-points, and relaxed only where that promised a gain, the best other state lies 0.1 meV per Ag higher. In the rougher runs, an opposed order at +4.0 meV per Ag has a gap in r²SCAN+D3 that is 0.13 eV wider than parallel spins'. The list leaves out further states, from +8.0 up.", "Band gap (r²SCAN+D3): 0.70 eV, from the top of the valence bands at Γ in the majority spin to the bottom of the conduction bands at the zone-boundary point k = (1, 0, 0.5) in the other. The least direct gap within one spin is 1.23 eV, at a point near k = (0, 0.2, 0.24). Here k is in the reciprocal axes of the conventional cell."]}, "run_times": {"this_calculation": ["r²SCAN+D3 single point, 7 runs (14 atoms): from 6 s (48 k-points, light settings) to 22 s (36 k-points, spin-polarised) on 4 vCPUs, summing to 98 s.", "r²SCAN+D3 single point, 10 runs (spin-polarised): from 9 s (28 atoms, 24 k-points, light settings) to 38 s (56 atoms, 16 k-points, light settings) on 16 vCPUs, summing to 3.2 min.", "r²SCAN+D3 relaxation, 2 runs (14 atoms, spin-polarised): 8 s (36 k-points, 3 steps) and 31 s (72 k-points, 7 steps) on 16 vCPUs.", "r²SCAN+D3 single point with band energies, 4 runs (14 atoms, 128 k-points, spin-polarised): from 9 s (bands at 5 k-points) to 45 s (bands at 45 k-points) on 16 vCPUs, summing to 86 s.", "s-dftd3, D3 dispersion energies at several volumes (14 atoms): 1 s on 4 vCPUs (AMD EPYC).", "Together these used 91 vCPU-minutes."]}}